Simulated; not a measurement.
{"formula": "TiTaAlC", "space_group": "P-6m2", "property": "plasma frequency and Fermi velocity", "method": {"name": "r²SCAN", "program": "The DFT code and BoltzTraP2 26.3.1", "known_error": "In our tests on 28 metals, its plasma frequencies missed the measured ones by 13% in the median and were mostly too high, most of all in the magnets Fe and FeSn, at 1.7 and 2.6 times the measured."}, "notes": ["BoltzTraP2 interpolated the bands from 364 irreducible k-points. The sums over the Fermi surface are at 300 K, without spin–orbit coupling. The plasma frequency is Drude's, unscreened. All electrons are taken to have one mean free path λ, which isn't calculated. Correlations that make electrons heavier are left out."], "values": {"plasma_frequency_eV": 3.37, "rms_fermi_velocity_1e5_m_per_s": 4.37, "resistivity_times_mean_free_path_1e-16_ohm_m2": 20.5, "lowest_plasma_frequency_eV": 2.67, "highest_plasma_frequency_eV": 3.68, "resistivity_times_mean_free_path_along_best_axis_1e-16_ohm_m2": 19.2, "resistivity_times_mean_free_path_along_worst_axis_1e-16_ohm_m2": 23.9}, "structure": {"cell": {"a": 3.058, "c": 13.832}, "sites": [["Ti", "2g", 0, 0, 0.337], ["Ta", "2h", "1/3", "2/3", 0.1619], ["Al", "1a", 0, 0, 0], ["Al", "1d", "1/3", "2/3", 0.5], ["C", "2i", "2/3", "1/3", 0.2546]], "relaxed_in": "r²SCAN", "starting_structure": "a calculated one from the Open Quantum Materials Database"}, "ground_state": {"method": "r²SCAN", "program": "dft", "energy_above_hull_meV_per_atom": 0, "magnetic_order": "none"}, "notes_on_the_results": {"notes": ["The plasma frequency is 3.68 eV in the ab plane and 2.67 along c, with a root mean square of 3.37. On their own k-mesh, these sums have 0.32 states per eV and atom at the Fermi level.", "The resistivity times λ is 19.2 × 10⁻¹⁶ Ω m² in the ab plane and 23.9 along c, with a harmonic mean of 20.5."]}, "run_times": {"this_property": ["r²SCAN single point with band energies, 2 runs (8 atoms, 507 k-points): 14 s (bands at 81 k-points) and 17 s (bands at 144 k-points) on 4 vCPUs (AMD EPYC).", "r²SCAN single point with band energies, 3 runs (8 atoms, 507 k-points): from 10 s to 11 s (both of those: bands at 320 k-points) on 16 vCPUs (AMD EPYC), summing to 32 s.", "BoltzTraP2, band interpolation and Boltzmann transport, 3 runs (8 atoms): from 4 s (5 bands, 144 irreducible k-points) to 6 s (5 bands, 364 irreducible k-points) on 4 vCPUs (AMD EPYC), summing to 15 s.", "Together these used 12 vCPU-minutes."]}}